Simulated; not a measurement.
{"formula": "Gd2CoZnAs2O2", "space_group": "P-4m2", "property": "magnetic ground state among collinear orders", "method": {"name": "r²SCAN", "program": "dft", "known_error": "On insulators without a U in our tests, it told rightly whether a magnet has a net moment or is an antiferromagnet in 124 of 135, missed measured ordered moments by 0.4 μB on average, and gave an order to 9 of 22 that really have none. Its competing phases and elements may have used any of our builds. Put on one zero, their energies agreed within 0.13 meV per atom in nine of ten, but about one magnetic run in fifty ended in another state."}, "notes": ["The moments are spins alone, and a site's is that within a sphere whose radius is about 0.4 of its atom's shortest bond."], "caution": "Some of these results are doubtful; see the notes after them.", "values": {"magnetic_order": "antiferromagnetic", "kind_of_order_is_decided_in_this_method": true, "net_moment_μB_per_formula_unit": 0.0, "site_moments_μB": {"Gd": [6.85, -6.85], "Co": [1.97, -1.97]}, "list_of_orders": [{"order": "the ground state's order (spins opposed in all of the Co–Co pairs at 3.92 Å, half of the Gd–Gd pairs at 3.60 Å and half of the Co–Gd pairs at 3.83 Å)", "energy_meV_per_magnetic_atom": -98}, {"order": "spins opposed in half of the Co–Co pairs at 3.92 Å, half of the Gd–Gd pairs at 3.60 Å and 3/4 of the Co–Gd pairs at 3.83 Å", "energy_meV_per_magnetic_atom": -80}, {"order": "spins opposed in half of the Co–Co pairs at 3.92 Å, half of the Gd–Gd pairs at 3.60 Å and 1/4 of the Co–Gd pairs at 3.83 Å", "energy_meV_per_magnetic_atom": -72}, {"order": "Co opposed to Gd (spins opposed in none of the Co–Co pairs at 3.92 Å, none of the Gd–Gd pairs at 3.60 Å and all of the Co–Gd pairs at 3.83 Å)", "energy_meV_per_magnetic_atom": -2.6}, {"order": "parallel spins", "energy_meV_per_magnetic_atom": 0}]}, "structure": {"cell": {"a": 3.937, "c": 8.828}, "sites": [["Gd", "2g", 0, 0.5, 0.3712], ["Co", "1a", 0, 0, 0], ["Zn", "1b", 0.5, 0.5, 0], ["As", "2g", 0, 0.5, 0.828], ["O", "1c", 0.5, 0.5, 0.5], ["O", "1d", 0, 0, 0.5]], "relaxed_in": "r²SCAN", "starting_structure": "a calculated one from the Open Quantum Materials Database"}, "ground_state": {"method": "r²SCAN", "program": "dft", "energy_above_hull_meV_per_atom": 51}, "notes_on_the_results": {"notes": ["By their coarse meshes of k-points, the list's energies can be several meV off.", "Co spins are opposed in all of the Co–Co pairs at 3.94 Å and in none at 5.57 Å. Gd spins are opposed in half of the Gd–Gd pairs at 3.59 Å and in all at 3.94 Å. The spins form (110) layers 1.4 Å apart, two up and two down.", "This is the lowest state found from eight collinear starts. The list's distances and energies, per Gd or Co atom, are from rougher runs with fewer k-points, on the structure to which parallel spins first relaxed. With the two compared states relaxed and with the full k-points, this state lies 92 meV per Gd or Co atom below parallel spins. The list leaves out further states, from −6.3 up.", "Without a U, the gap in r²SCAN of a compound with moments on an open d shell can be several times too narrow."]}}